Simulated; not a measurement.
{"series": "dissociative adsorption, as the site's atoms change (reaction: GeH₄(g) → GeH₃* + H*; crystal: Ge; face: (001)-2×1; cover of the other sites: none; site: neighbouring atoms of two dimers in one row)", "what_changes": "the site's atoms", "about": "These values are gathered from the members' own records, and the series may have further members that aren't given here. A pair of members is compared in the methods that have both. The methods disagree on it if two put it in opposite orders, each by more than any stated margin, and it's otherwise too close to tell if one is within that margin. Signs are counted likewise. A percentage is null where the mean size is within the margin. Agreement between methods doesn't show that they're right.", "quantities": [{"quantity": "the barrier from the lowest earlier minimum on the surface to the saddle, in eV", "methods_and_checks": ["Plane-wave PAW DFT on slabs in the DFT code, with no zero-point terms. A learned potential proposed the structures, r²SCAN+rVV10 converged them, and any other method is a single point on those. This sort of step missed our check against measurements. Against 3 measured activation energies of hydrides' and HCl's sticking on Si(001) and Ge(001), with zero-point terms added and the lowest of our mechanisms for each, r²SCAN+rVV10 was off by 0.33 eV on average (98% of their mean size), and too low in each. On the same structures the error was 0.26 eV (77%) in HSE06-D3(BJ), 0.21 eV (62%) in rev-vdW-DF2, 0.19 eV (57%) in RPBE. An apparent activation energy of sticking is only a rough measure of the saddle's energy from the gas. RPBE has no dispersion term, so can put a state that dispersion binds, as it does a large adsorbed molecule, far too high. The methods' agreement is therefore also counted without it."], "members": [{"member": "at neighbouring atoms of two dimers in one row (bare Ge and bare Ge)", "r²SCAN+rVV10": 0.63, "HSE06-D3(BJ)": 0.73, "rev-vdW-DF2": 0.6, "RPBE": 0.49}, {"member": "at neighbouring atoms of two dimers in one row (bare Ge and bare Sn)", "r²SCAN+rVV10": 0.71, "HSE06-D3(BJ)": 0.84, "rev-vdW-DF2": 0.69, "RPBE": 0.58}], "agreement": {"margin": 0.03, "all methods but RPBE": {"on_each_member's_sign": {"agree": 2, "disagree": 0}, "on_each_pair's_order": {"agree": 1, "disagree": 0}}, "all methods": {"on_each_member's_sign": {"agree": 2, "disagree": 0}, "on_each_pair's_order": {"agree": 1, "disagree": 0}}, "HSE06-D3(BJ) against r²SCAN+rVV10": {"on_each_member's_sign": {"agree": 2, "disagree": 0}, "on_each_pair's_order": {"agree": 1, "disagree": 0}, "mean_difference": 0.115, "mean_absolute_difference_as_percent_of_the_mean_size": 17.2, "mean_absolute_difference_in_changes_between_members_as_percent_of_their_mean_size": 37.5}, "rev-vdW-DF2 against r²SCAN+rVV10": {"on_each_member's_sign": {"agree": 2, "disagree": 0}, "on_each_pair's_order": {"agree": 1, "disagree": 0}, "mean_difference": -0.025, "mean_absolute_difference_as_percent_of_the_mean_size": 3.7, "mean_absolute_difference_in_changes_between_members_as_percent_of_their_mean_size": 12.5}, "RPBE against r²SCAN+rVV10": {"on_each_member's_sign": {"agree": 2, "disagree": 0}, "on_each_pair's_order": {"agree": 1, "disagree": 0}, "mean_difference": -0.135, "mean_absolute_difference_as_percent_of_the_mean_size": 20.1, "mean_absolute_difference_in_changes_between_members_as_percent_of_their_mean_size": 12.5}}}, {"quantity": "the largest rise on the whole way from the reactants to the products, any desorption included, in eV", "methods_and_checks": ["Plane-wave PAW DFT on slabs in the DFT code, with no zero-point terms. A learned potential proposed the structures, r²SCAN+rVV10 converged them, and any other method is a single point on those. This sort of step missed our check against measurements. Against 3 measured activation energies of hydrides' and HCl's sticking on Si(001) and Ge(001), with zero-point terms added and the lowest of our mechanisms for each, r²SCAN+rVV10 was off by 0.33 eV on average (98% of their mean size), and too low in each. On the same structures the error was 0.26 eV (77%) in HSE06-D3(BJ), 0.21 eV (62%) in rev-vdW-DF2, 0.19 eV (57%) in RPBE. An apparent activation energy of sticking is only a rough measure of the saddle's energy from the gas. RPBE has no dispersion term, so can put a state that dispersion binds, as it does a large adsorbed molecule, far too high. The methods' agreement is therefore also counted without it."], "members": [{"member": "at neighbouring atoms of two dimers in one row (bare Ge and bare Ge)", "r²SCAN+rVV10": 0.63, "HSE06-D3(BJ)": 0.73, "rev-vdW-DF2": 0.6, "RPBE": 0.67}, {"member": "at neighbouring atoms of two dimers in one row (bare Ge and bare Sn)", "r²SCAN+rVV10": 0.71, "HSE06-D3(BJ)": 0.84, "rev-vdW-DF2": 0.69, "RPBE": 0.78}], "agreement": {"margin": 0.03, "all methods but RPBE": {"on_each_member's_sign": {"agree": 2, "disagree": 0}, "on_each_pair's_order": {"agree": 1, "disagree": 0}}, "all methods": {"on_each_member's_sign": {"agree": 2, "disagree": 0}, "on_each_pair's_order": {"agree": 1, "disagree": 0}}, "HSE06-D3(BJ) against r²SCAN+rVV10": {"on_each_member's_sign": {"agree": 2, "disagree": 0}, "on_each_pair's_order": {"agree": 1, "disagree": 0}, "mean_difference": 0.115, "mean_absolute_difference_as_percent_of_the_mean_size": 17.2, "mean_absolute_difference_in_changes_between_members_as_percent_of_their_mean_size": 37.5}, "rev-vdW-DF2 against r²SCAN+rVV10": {"on_each_member's_sign": {"agree": 2, "disagree": 0}, "on_each_pair's_order": {"agree": 1, "disagree": 0}, "mean_difference": -0.025, "mean_absolute_difference_as_percent_of_the_mean_size": 3.7, "mean_absolute_difference_in_changes_between_members_as_percent_of_their_mean_size": 12.5}, "RPBE against r²SCAN+rVV10": {"on_each_member's_sign": {"agree": 2, "disagree": 0}, "on_each_pair's_order": {"agree": 1, "disagree": 0}, "mean_difference": 0.055, "mean_absolute_difference_as_percent_of_the_mean_size": 8.2, "mean_absolute_difference_in_changes_between_members_as_percent_of_their_mean_size": 37.5}}}, {"quantity": "the saddle's energy from the gas, in eV", "methods_and_checks": ["Plane-wave PAW DFT on slabs in the DFT code, with no zero-point terms. A learned potential proposed the structures, r²SCAN+rVV10 converged them, and any other method is a single point on those. This sort of step missed our check against measurements. Against 3 measured activation energies of hydrides' and HCl's sticking on Si(001) and Ge(001), with zero-point terms added and the lowest of our mechanisms for each, r²SCAN+rVV10 was off by 0.33 eV on average (98% of their mean size), and too low in each. On the same structures the error was 0.26 eV (77%) in HSE06-D3(BJ), 0.21 eV (62%) in rev-vdW-DF2, 0.19 eV (57%) in RPBE. An apparent activation energy of sticking is only a rough measure of the saddle's energy from the gas. RPBE has no dispersion term, so can put a state that dispersion binds, as it does a large adsorbed molecule, far too high. The methods' agreement is therefore also counted without it."], "members": [{"member": "at neighbouring atoms of two dimers in one row (bare Ge and bare Ge)", "r²SCAN+rVV10": 0.23, "HSE06-D3(BJ)": 0.24, "rev-vdW-DF2": 0.29, "RPBE": 0.67}, {"member": "at neighbouring atoms of two dimers in one row (bare Ge and bare Sn)", "r²SCAN+rVV10": 0.32, "HSE06-D3(BJ)": 0.34, "rev-vdW-DF2": 0.39, "RPBE": 0.78}], "agreement": {"margin": 0.03, "all methods but RPBE": {"on_each_member's_sign": {"agree": 2, "disagree": 0}, "on_each_pair's_order": {"agree": 1, "disagree": 0}}, "all methods": {"on_each_member's_sign": {"agree": 2, "disagree": 0}, "on_each_pair's_order": {"agree": 1, "disagree": 0}}, "HSE06-D3(BJ) against r²SCAN+rVV10": {"on_each_member's_sign": {"agree": 2, "disagree": 0}, "on_each_pair's_order": {"agree": 1, "disagree": 0}, "mean_difference": 0.015, "mean_absolute_difference_as_percent_of_the_mean_size": 5.5, "mean_absolute_difference_in_changes_between_members_as_percent_of_their_mean_size": 11.1}, "rev-vdW-DF2 against r²SCAN+rVV10": {"on_each_member's_sign": {"agree": 2, "disagree": 0}, "on_each_pair's_order": {"agree": 1, "disagree": 0}, "mean_difference": 0.065, "mean_absolute_difference_as_percent_of_the_mean_size": 23.6, "mean_absolute_difference_in_changes_between_members_as_percent_of_their_mean_size": 11.1}, "RPBE against r²SCAN+rVV10": {"on_each_member's_sign": {"agree": 2, "disagree": 0}, "on_each_pair's_order": {"agree": 1, "disagree": 0}, "mean_difference": 0.45, "mean_absolute_difference_as_percent_of_the_mean_size": 163.6, "mean_absolute_difference_in_changes_between_members_as_percent_of_their_mean_size": 22.2}}}, {"quantity": "the adsorption energy, in eV", "methods_and_checks": ["Plane-wave PAW DFT on slabs in the DFT code, with no zero-point terms. A learned potential proposed the structures, r²SCAN+rVV10 converged them, and any other method is a single point on those. This sort of step missed our check against measurements. Against 3 measured activation energies of hydrides' and HCl's sticking on Si(001) and Ge(001), with zero-point terms added and the lowest of our mechanisms for each, r²SCAN+rVV10 was off by 0.33 eV on average (98% of their mean size), and too low in each. On the same structures the error was 0.26 eV (77%) in HSE06-D3(BJ), 0.21 eV (62%) in rev-vdW-DF2, 0.19 eV (57%) in RPBE. An apparent activation energy of sticking is only a rough measure of the saddle's energy from the gas. RPBE has no dispersion term, so can put a state that dispersion binds, as it does a large adsorbed molecule, far too high. The methods' agreement is therefore also counted without it."], "members": [{"member": "at neighbouring atoms of two dimers in one row (bare Ge and bare Ge)", "r²SCAN+rVV10": -0.4, "HSE06-D3(BJ)": -0.5, "rev-vdW-DF2": -0.31, "RPBE": 0.18}, {"member": "at neighbouring atoms of two dimers in one row (bare Ge and bare Sn)", "r²SCAN+rVV10": -0.39, "HSE06-D3(BJ)": -0.5, "rev-vdW-DF2": -0.3, "RPBE": 0.2}], "agreement": {"margin": 0.03, "all methods but RPBE": {"on_each_member's_sign": {"agree": 2, "disagree": 0}, "on_each_pair's_order": {"agree": 0, "disagree": 0, "too_close_to_tell": 1}}, "all methods": {"on_each_member's_sign": {"agree": 0, "disagree": 2}, "on_each_pair's_order": {"agree": 0, "disagree": 0, "too_close_to_tell": 1}}, "HSE06-D3(BJ) against r²SCAN+rVV10": {"on_each_member's_sign": {"agree": 2, "disagree": 0}, "on_each_pair's_order": {"agree": 0, "disagree": 0, "too_close_to_tell": 1}, "mean_difference": -0.105, "mean_absolute_difference_as_percent_of_the_mean_size": 26.6, "mean_absolute_difference_in_changes_between_members_as_percent_of_their_mean_size": null}, "rev-vdW-DF2 against r²SCAN+rVV10": {"on_each_member's_sign": {"agree": 2, "disagree": 0}, "on_each_pair's_order": {"agree": 0, "disagree": 0, "too_close_to_tell": 1}, "mean_difference": 0.09, "mean_absolute_difference_as_percent_of_the_mean_size": 22.8, "mean_absolute_difference_in_changes_between_members_as_percent_of_their_mean_size": null}, "RPBE against r²SCAN+rVV10": {"on_each_member's_sign": {"agree": 0, "disagree": 2}, "on_each_pair's_order": {"agree": 0, "disagree": 0, "too_close_to_tell": 1}, "mean_difference": 0.585, "mean_absolute_difference_as_percent_of_the_mean_size": 148.1, "mean_absolute_difference_in_changes_between_members_as_percent_of_their_mean_size": null}}}, {"quantity": "the reaction energy, in eV", "methods_and_checks": ["Plane-wave PAW DFT on slabs in the DFT code, with no zero-point terms. A learned potential proposed the structures, r²SCAN+rVV10 converged them, and any other method is a single point on those. This sort of step missed our check against measurements. Against 3 measured activation energies of hydrides' and HCl's sticking on Si(001) and Ge(001), with zero-point terms added and the lowest of our mechanisms for each, r²SCAN+rVV10 was off by 0.33 eV on average (98% of their mean size), and too low in each. On the same structures the error was 0.26 eV (77%) in HSE06-D3(BJ), 0.21 eV (62%) in rev-vdW-DF2, 0.19 eV (57%) in RPBE. An apparent activation energy of sticking is only a rough measure of the saddle's energy from the gas. RPBE has no dispersion term, so can put a state that dispersion binds, as it does a large adsorbed molecule, far too high. The methods' agreement is therefore also counted without it."], "members": [{"member": "at neighbouring atoms of two dimers in one row (bare Ge and bare Ge)", "r²SCAN+rVV10": -1.46, "HSE06-D3(BJ)": -1.49, "rev-vdW-DF2": -1.12, "RPBE": -0.77}, {"member": "at neighbouring atoms of two dimers in one row (bare Ge and bare Sn)", "r²SCAN+rVV10": -1.14, "HSE06-D3(BJ)": -1.17, "rev-vdW-DF2": -0.82, "RPBE": -0.5}], "agreement": {"margin": 0.03, "all methods but RPBE": {"on_each_member's_sign": {"agree": 2, "disagree": 0}, "on_each_pair's_order": {"agree": 1, "disagree": 0}}, "all methods": {"on_each_member's_sign": {"agree": 2, "disagree": 0}, "on_each_pair's_order": {"agree": 1, "disagree": 0}}, "HSE06-D3(BJ) against r²SCAN+rVV10": {"on_each_member's_sign": {"agree": 2, "disagree": 0}, "on_each_pair's_order": {"agree": 1, "disagree": 0}, "mean_difference": -0.03, "mean_absolute_difference_as_percent_of_the_mean_size": 2.3, "mean_absolute_difference_in_changes_between_members_as_percent_of_their_mean_size": 0.0}, "rev-vdW-DF2 against r²SCAN+rVV10": {"on_each_member's_sign": {"agree": 2, "disagree": 0}, "on_each_pair's_order": {"agree": 1, "disagree": 0}, "mean_difference": 0.33, "mean_absolute_difference_as_percent_of_the_mean_size": 25.4, "mean_absolute_difference_in_changes_between_members_as_percent_of_their_mean_size": 6.2}, "RPBE against r²SCAN+rVV10": {"on_each_member's_sign": {"agree": 2, "disagree": 0}, "on_each_pair's_order": {"agree": 1, "disagree": 0}, "mean_difference": 0.665, "mean_absolute_difference_as_percent_of_the_mean_size": 51.2, "mean_absolute_difference_in_changes_between_members_as_percent_of_their_mean_size": 15.6}}}]}